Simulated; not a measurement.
{"formula": "Ca4MgAg", "space_group": "F-43m", "property": "relaxed structure and formation energy", "method": {"name": "r²SCAN", "program": "dft", "known_error": "On alloys and other crystals with few anions or none in our tests, it missed measured formation enthalpies by 0.05 eV per atom and volumes by 1.5% on average. Its competing phases and elements may have used any of our builds. Put on one zero, their energies agreed within 0.13 meV per atom in nine of ten, but about one magnetic run in fifty ended in another state."}, "notes": ["A learned potential took the relaxation's first steps, and DFT finished it. No distortion of lower symmetry was looked for, except any that an order of spins or orbitals brings, so the crystal may be unstable against one.", "The hull is built from a list of measured and predicted phases of these elements, in the same method. Most of those were relaxed by a learned potential and then loosely by DFT, which in a few left the potential's cell as it was.", "In our tests the cohesive energies of 22 transition metals missed by 0.4 eV per atom on average, and a compound carries its elements' errors in proportion.", "The states at the Fermi level are averaged over about 0.1 eV.", "A label such as Ca1 counts that element's sites, in the structure's order.", "The formation energy is relative to fcc Ca, hcp Mg and fcc Ag."], "caution": "Some of these results are doubtful; see the notes after them.", "structure": {"cell": {"a": 14.765}, "sites": [["Ca", "16e", 0.1009, 0.1009, 0.1009], ["Ca", "24f", 0.3112, 0, 0], ["Ca", "24g", 0.555, 0.25, 0.25], ["Mg", "16e", 0.3275, 0.3275, 0.3275], ["Ag", "16e", 0.892, 0.892, 0.892]], "relaxed_in": "r²SCAN", "before_relaxation": {"source": "a guess, made by putting other elements into another crystal's structure, and relaxing or resizing it with learned potentials", "space_group": "F-43m", "cell": {"a": 14.802}, "sites": [["Ca", "16e", 0.1004, 0.1004, 0.1004], ["Ca", "24f", 0.311, 0, 0], ["Ca", "24g", 0.5548, 0.25, 0.25], ["Mg", "16e", 0.3267, 0.3267, 0.3267], ["Ag", "16e", 0.8912, 0.8912, 0.8912]]}}, "values": {"formation_energy_eV_per_atom": -0.155, "energy_above_hull_meV_per_atom": 0, "cohesive_energy_eV_per_atom": 2.31, "band_gap_eV": 0.0, "states_at_fermi_level_per_eV_per_atom": 0.93, "unenhanced_sommerfeld_coefficient_mJ_per_K2_per_mol_of_atoms": 2.18, "density_g_per_cm3": 2.41, "volume_Å3_per_atom": 33.53, "magnetic_order": "none", "dimensions_of_bonding": 3, "is_polar": false, "nearest_neighbours_Å": {"Ca–Ag": 3.07, "Mg–Mg": 3.23, "Ca–Mg": 3.61}, "neighbours": {"Ca1": "3 Ag at 3.09 Å, 3 Mg at 3.67 Å and 6 Ca (3 at 3.75 and 3 at 3.87 Å)", "Ca2": "2 Mg at 3.61 Å, 10 Ca (2 at 3.75, 4 at 3.89 and 4 at 3.94 Å) and 2 Ag at 3.75 Å", "Ca3": "2 Ag at 3.07 Å (150° apart), 2 Mg at 3.73 Å and 6 Ca (2 at 3.87 and 4 at 3.89 Å)", "Mg": "3 Mg at 3.23 Å and 9 Ca (3 at 3.61, 3 at 3.67 and 3 at 3.73 Å) [icosahedron]", "Ag": "9 Ca (3 at 3.07, 3 at 3.09 and 3 at 3.75 Å)"}, "lowest_mixture_of_other_formulas": [{"formula": "Ca3Ag", "space_group": "Pnma", "share_of_atoms": 0.667, "formation_energy_eV_per_atom": -0.178, "structure_is_by_analogy": true}, {"formula": "CaMg2", "space_group": "P6_3/mmc", "share_of_atoms": 0.25, "formation_energy_eV_per_atom": -0.131, "structure_is_from": "the Materials Project"}, {"formula": "Ca", "share_of_atoms": 0.083}], "energy_above_that_mixture_meV_per_atom": -3}, "notes_on_the_results": {"notes": ["Learned potentials relaxed some other structures of this formula and put them higher, and DFT didn't calculate them, so one may still be lower. The nearest is in space group P4/mmm, and is estimated to lie about 35 meV per atom higher.", "The relaxed crystal is itself among the listed phases, one built by analogy with a form of Ca₄MgAu.", "No lower state came from starting with parallel or opposed spins. The relaxation ended with a net 0.36 μB in its cell of 24 atoms, which counts as only a trace, so the final run had no spin."]}, "run_times": {"relaxation_and_ground_state": ["The learned potential PET-MAD, first guess at the structure, which DFT may not use (24 atoms): 10 s on 4 vCPUs (Intel Xeon).", "r²SCAN single point, 2 runs (24 atoms): 26 s (4×4×4 k-mesh, light settings) and 1.7 min (16 k-points, spin-polarised) on 4 vCPUs.", "r²SCAN single point, 9 runs: from 16 s (24 atoms, 5×5×5 k-mesh) to 3.3 min (24 atoms, 4×4×4 k-mesh, spin-polarised, light settings) on 16 vCPUs (AMD EPYC), summing to 13 min.", "r²SCAN relaxation (24 atoms, 4×4×4 k-mesh, spin-polarised, 4 steps): 1.7 min on 16 vCPUs (AMD EPYC).", "r²SCAN single point with band energies (24 atoms, 4×4×4 k-mesh, bands at 32 k-points): 17 s on 16 vCPUs (AMD EPYC).", "Together these used 4.2 vCPU-hours."]}}